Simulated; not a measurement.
{"formula": "CoSn(BO3)2", "space_group": "R-3", "property": "surface energy and band edges", "of": {"face": "(0 1 -1 2)", "termination": "half a plane of B2O2, with 2 O at 1.02 Å beneath it as cut"}, "method": {"name": "r²SCAN+U (U = 2.3 eV on Co) on a slab, with HSE06 for the band edges that are marked so", "program": "dft", "known_error": "Magnets with a gap are untested, and on ten faces of other crystals ionisation energies were on average 0.8 eV too low in r²SCAN and 0.4 eV off in HSE06, and up to 1.7 and 1.1 too low. No slab in those tests had a U."}, "notes": ["The slab was started in the crystal's magnetic order, and no other was tried at the face.", "The moments are sizes, for each element's outermost atoms, however deep those lie. Each is within a sphere whose radius is about 0.4 of its atom's shortest bond, so a change in that bond at the face changes the value by that alone.", "The cut leaves half of one plane on each side, and a face that ends in a whole plane can have very different values.", "The cut breaks 7.4 B–O (1.38 Å) and 7.4 Co–O (2.13 Å) bonds per nm², for the two new faces together.", "The slab is bare and stoichiometric. A learned potential (PET-OMat) chose its cut and starting positions, from which r²SCAN+U relaxed it, with its middle held. A reconstruction may have been missed.", "The values leave out spin–orbit coupling.", "The remaining notes are on the crystal's structure and ground state.", "In our tests on oxides, the gap in r²SCAN with a U missed measured ones by 0.5 eV on average, and was about as often too wide as too narrow.", "r²SCAN+U can choose the wrong magnetic order, or give one to a crystal that really has none."], "caution": "Some of these results are doubtful; see the notes after them.", "values": {"surface_energy_J_per_m2": 1.04, "ionisation_energy_eV": 7.79, "electron_affinity_eV": 4.17, "ionisation_energy_hse06_eV": 8.31, "electron_affinity_hse06_eV": 3.84, "gap_at_face_eV": 3.62, "tensile_surface_stress_averaged_over_directions_N_per_m": 1.3, "outer_atoms_move_out_from_slab_middle_A": {"O": -0.16, "B": -0.57}, "moment_within_spheres_of_topmost_atoms_μB": {"Co": 2.61}, "their_moment_within_spheres_in_the_crystal_μB": {"Co": 2.66}}, "structure": {"cell": {"a": 4.735, "c": 14.918}, "sites": [["Co", "3a", 0, 0, 0], ["Sn", "3b", 0, 0, 0.5], ["B", "6c", 0, 0, 0.2482], ["O", "18f", 0.0053, 0.2933, 0.2483]], "relaxed_in": "r²SCAN+U (U = 2.3 eV on Co)", "starting_structure": "a calculated one, made by putting other elements into a structure from the Materials Project or the Crystallography Open Database and relaxing it with the learned potential PET-OMat", "slab": {"atoms": 50, "thickness_A": 18.0, "surface_cell": {"a": 4.73, "b": 5.67, "gamma": 90.0}}}, "ground_state": {"method": "r²SCAN+U", "program": "dft", "energy_above_hull_meV_per_atom": 0, "magnetic_order": "ferromagnetic", "kind_of_order_is_decided_in_this_method": false}, "notes_on_the_results": {"notes": ["Relaxing forms new B–O bonds of 1.41 Å in place of severed ones.", "In HSE06 the crystal and the slab may have their open shells in different states, so its band edges are less sure.", "In the slab's middle, the orbitals that have a U started from the crystal's own filling. Near its faces they went on from a thinner slab's, which had started from that too. The free atoms were slightly shaken. Some or all of the outer Co ions ended in another filling than the crystal's. The outer ions' other fillings weren't searched, and one may lie lower.", "Another cut of this face gives 1.04 J/m².", "The remaining notes are on the crystal's structure and ground state.", "The magnetic order is undecided, since the lowest states are too close to rank with confidence."]}, "run_times": {"this_property": ["The learned potential PET-OMat, first guess at the structure, which DFT may not use (10 atoms): 12 s on 4 vCPUs (AMD EPYC).", "The learned potential PET-OMat, screening and relaxations of candidate slabs, 3 runs (at most 96 atoms): from 78 s (1 face) to 5.8 min (14 faces) on 16 vCPUs (AMD EPYC), summing to 9.2 min.", "r²SCAN+U relaxation in a fixed cell, 11 runs (spin-polarised, 6 steps): from 17 s (10 atoms, 140 k-points) to 3.1 min (100 atoms, 8 k-points, cell with vacuum) on 16 vCPUs (AMD EPYC), summing to 13 min.", "r²SCAN+U single point, 2 runs (10 atoms, spin-polarised): 13 s (135 k-points) and 16 s (140 k-points) on 4 vCPUs (AMD EPYC).", "r²SCAN+U single point, 13 runs (spin-polarised): from 9 s (20 atoms, 75 k-points) to 2.6 min (100 atoms, 15 k-points, cell with vacuum) on 16 vCPUs (AMD EPYC), summing to 9.2 min.", "r²SCAN+U single point with band energies, 4 runs (spin-polarised, cell with vacuum): from 1.7 min (50 atoms, 20 k-points, bands at 38 k-points) to 4.6 min (100 atoms, 15 k-points, bands at 29 k-points) on 16 vCPUs (AMD EPYC), summing to 10 min.", "r²SCAN+U single point with band energies, 2 runs (10 atoms, bands at 1 k-point, spin-polarised): 7 s (4×4×4 k-mesh) and 7 s (81 k-points) on 4 vCPUs (AMD EPYC).", "HSE06 single point (10 atoms, 4×4×4 k-mesh, spin-polarised): 13 s on 16 vCPUs (AMD EPYC).", "HSE06 single point, 4 runs (spin-polarised, cell with vacuum): from 21 min (30 atoms, 9 k-points) to 2.5 h (60 atoms, 6 k-points) on 16 vCPUs (AMD EPYC), summing to 4.0 h.", "HSE06 single point, with its SCF unconverged (60 atoms, 6 k-points, spin-polarised, cell with vacuum): 10 min on 16 vCPUs (AMD EPYC).", "Together these used 78 vCPU-hours.", "These runs were for 4 cuts of its faces together."]}}